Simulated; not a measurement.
{"formula": "Zr2CoCu", "space_group": "P2_1/m", "property": "Bader charges", "method": {"name": "r²SCAN, with Bader's analysis of the density", "program": "our DFT code", "known_error": "In our tests on over 100 crystals, our DFT code's and VASP's mean charges of an element differed by 0.01 e in the median, and by about 0.3 e at most, in perchlorates, where our DFT code's match a calculation with all the electrons."}, "notes": ["A Bader charge is not an oxidation state: in a salt it's usually smaller, and in an alloy it also counts how the atoms share the space.", "Our own script averages the atoms' charges, and gives any maximum of the density on a bond between two like atoms of a non-metal or metalloid to those atoms.", "Electrons between the atoms, as in an electride, count as an atom's unless the density has a maximum there.", "The remaining notes are on the crystal's structure and ground state.", "r²SCAN puts the magnetic metals Cr, Fe and Co too low in energy beside many of their compounds, so one that has been made can seem unstable, most of all where that element is among its competing phases."], "caution": "The crystal's structure or ground state is in some doubt; see the notes after the results.", "values": {"mean_charges_e": {"Zr": 1.38, "Co": -1.51, "Cu": -1.24}, "mean_basin_volumes_Å3": {"Zr": 15.1, "Co": 19.0, "Cu": 18.4}}, "structure": {"cell": {"a": 5.419, "b": 4.131, "c": 6.563, "beta": 113.13}, "sites": [["Zr", "2e", 0.2125, 0.25, 0.4254], ["Zr", "2e", 0.2329, 0.25, 0.9137], ["Co", "2e", 0.6595, 0.25, 0.294], ["Cu", "2e", 0.6708, 0.25, 0.8001]], "relaxed_in": "r²SCAN", "starting_structure": "a calculated one from the Open Quantum Materials Database"}, "ground_state": {"method": "r²SCAN", "program": "our DFT code", "energy_above_hull_meV_per_atom": 37, "magnetic_order": "antiferromagnetic"}, "notes_on_the_results": {"notes": ["The remaining notes are on the crystal's structure and ground state.", "Only some starts reach its moments, and DFT often gives such a metal moments that the real one lacks, so this one's may not be real."]}, "run_times": {"this_property": ["Our DFT code, r²SCAN single point with Bader charges, 2 runs (16 atoms, 336 k-points, spin-polarised): 2.0 to 2.2 min each on 16 vCPUs (AMD EPYC)."]}}